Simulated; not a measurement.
{"formula": "Sc2ZrNi9", "space_group": "P6_3/mmc", "property": "plasma frequency and Fermi velocity", "method": {"name": "r²SCAN", "program": "The DFT code and BoltzTraP2 26.3.1", "known_error": "In our tests on 28 metals, its plasma frequencies missed the measured ones by 13% in the median and were mostly too high, most of all in the magnets Fe and FeSn, at 1.7 and 2.6 times the measured."}, "notes": ["BoltzTraP2 interpolated the bands from 13872 irreducible k-points. The sums over the Fermi surface are at 300 K, without spin–orbit coupling. The plasma frequency is Drude's, unscreened. All electrons are taken to have one mean free path λ, which isn't calculated. Correlations that make electrons heavier are left out.", "These are the figures of the magnetic order that is given, and can change much with that order."], "caution": "The crystal's structure or ground state is in some doubt; see the notes after the results.", "values": {"plasma_frequency_eV": 2.85, "rms_fermi_velocity_1e5_m_per_s": 2.19, "resistivity_times_mean_free_path_1e-16_ohm_m2": 14.6, "lowest_plasma_frequency_eV": 2.8, "highest_plasma_frequency_eV": 2.94, "resistivity_times_mean_free_path_along_best_axis_1e-16_ohm_m2": 13.6, "resistivity_times_mean_free_path_along_worst_axis_1e-16_ohm_m2": 15.1, "spin_polarisation_of_current_percent": -6}, "structure": {"cell": {"a": 4.763, "c": 15.711}, "sites": [["Sc", "4f", "1/3", "2/3", 0.0412], ["Zr", "2c", "1/3", "2/3", 0.25], ["Ni", "2a", 0, 0, 0], ["Ni", "2b", 0, 0, 0.25], ["Ni", "2d", "1/3", "2/3", 0.75], ["Ni", "12k", 0.1676, 0.3352, 0.6245]], "relaxed_in": "r²SCAN", "starting_structure": "a calculated one from the Alexandria database"}, "ground_state": {"method": "r²SCAN", "program": "dft", "energy_above_hull_meV_per_atom": 14, "magnetic_order": "ferromagnetic", "kind_of_order_is_decided_in_this_method": false}, "notes_on_the_results": {"notes": ["The plasma frequency is 2.80 eV in the ab plane and 2.94 along c, with a root mean square of 2.85.", "The resistivity times λ is 15.1 × 10⁻¹⁶ Ω m² in the ab plane and 13.6 along c, with a harmonic mean of 14.6.", "The mean plasma frequency is 1.95 eV for the majority spin and 2.07 eV for the minority spin, which add in squares. In these sums the two spins have 0.31 and 0.52 states per eV and atom, with root-mean-square velocities of 2.45 and 2.02 × 10⁵ m/s. With one relaxation time, the current's spin polarisation is 6%, in favour of the minority spin.", "The remaining notes are on the crystal's structure and ground state.", "The magnetic order is undecided, since the lowest states are too close to rank with confidence. DFT often gives a metal weak moments that the real one lacks, so this one's may not be real."]}, "run_times": {"this_property": ["r²SCAN single point with band energies, 135 runs (24 atoms, 484 k-points, spin-polarised): from 45 s (bands at 211 k-points) to 3.4 min (bands at 210 k-points) on 16 vCPUs, summing to 4.1 h.", "BoltzTraP2, band interpolation and Boltzmann transport, 6 runs (24 atoms): from 6 s (32 bands, 28 irreducible k-points) to 87 s (34 bands, 2,439 irreducible k-points) on 4 vCPUs (Intel Xeon), summing to 2.3 min.", "BoltzTraP2, band interpolation and Boltzmann transport, 2 runs (24 atoms, 34 bands): 4.8 min (6,929 irreducible k-points) and 25 min (13,872 irreducible k-points) on 32 vCPUs.", "Together these used 81 vCPU-hours."]}}